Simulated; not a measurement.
{"formula": "Sc2Zr4In3N3", "space_group": "C2/c", "property": "relaxed structure and formation energy", "method": {"name": "r²SCAN", "program": "dft", "known_error": "On compounds other than oxides and halides in our tests, it missed measured formation enthalpies by 0.06 eV per atom and volumes by 1.6% on average. Its competing phases and elements may have used any of our builds. Put on one zero, their energies agreed within 0.13 meV per atom in nine of ten, but about one magnetic run in fifty ended in another state."}, "notes": ["A learned potential took the relaxation's first steps, and DFT finished it. No distortion of lower symmetry was looked for, except any that an order of spins or orbitals brings, so the crystal may be unstable against one.", "The hull is built from a list of measured and predicted phases of these elements, in the same method. Most of those were relaxed by a learned potential and then loosely by DFT, which in a few left the potential's cell as it was.", "In our tests the cohesive energies of 22 transition metals missed by 0.4 eV per atom on average, and a compound carries its elements' errors in proportion.", "The states at the Fermi level are averaged over about 0.1 eV.", "A label such as Zr1 counts that element's sites, in the structure's order.", "Our list of phases has no other structure of this formula, so none was compared."], "structure": {"cell": {"a": 9.916, "b": 5.73, "c": 15.071, "beta": 102.6}, "sites": [["Sc", "8f", 0.055, 0.0822, 0.9183], ["Zr", "8f", 0.11, 0.4151, 0.0814], ["Zr", "8f", 0.224, 0.4174, 0.4186], ["In", "4e", 0, 0.5828, 0.25], ["In", "8f", 0.1674, 0.0845, 0.2504], ["N", "4c", 0.25, 0.25, 0], ["N", "8f", 0.0826, 0.2476, 0.5]], "relaxed_in": "r²SCAN", "before_relaxation": {"source": "a calculated one from the Open Quantum Materials Database", "space_group": "C2/c", "cell": {"a": 9.942, "b": 5.744, "c": 15.107, "beta": 102.64}, "sites": [["Sc", "8f", 0.0551, 0.0824, 0.9184], ["Zr", "8f", 0.1104, 0.4156, 0.0817], ["Zr", "8f", 0.2234, 0.4172, 0.4183], ["In", "4e", 0, 0.5847, 0.25], ["In", "8f", 0.1664, 0.0837, 0.2503], ["N", "4c", 0.25, 0.25, 0], ["N", "8f", 0.0824, 0.247, 0.5]]}}, "values": {"formation_energy_eV_per_atom": -1.283, "energy_above_hull_meV_per_atom": 8, "cohesive_energy_eV_per_atom": 5.65, "band_gap_eV": 0.0, "states_at_fermi_level_per_eV_per_atom": 0.25, "unenhanced_sommerfeld_coefficient_mJ_per_K2_per_mol_of_atoms": 0.59, "density_g_per_cm3": 6.69, "volume_Å3_per_atom": 17.41, "magnetic_order": "none", "dimensions_of_bonding": 3, "is_polar": false, "nearest_neighbours_Å": {"Sc–N": 2.24, "Zr–N": 2.25, "Zr–In": 3.12}, "neighbours": {"Sc": "3 N (2 at 2.24 and 1 at 2.27 Å), 1 Sc at 3.05 Å, 8 Zr at 3.06 to 3.32 Å and 3 In at 3.13 Å", "Zr1 and Zr2": "3 N at 2.25 to 2.27 Å, 5 Zr at 3.06 to 3.32 Å, 4 Sc at 3.06 to 3.32 Å and 3 In at 3.12 to 3.13 Å", "In1 and In2": "4 Zr at 3.12 to 3.13 Å, 2 Sc at 3.13 Å and 6 In at 3.30 to 3.32 Å [anticuboctahedron]", "N1": "4 Zr at 2.25 Å and 2 Sc at 2.27 Å [NZr₄Sc₂ octahedron, angles 85 to 95°]", "N2": "2 Sc at 2.24 Å and 4 Zr (2 at 2.25 and 2 at 2.27 Å) [NSc₂Zr₄ octahedron, angles 85 to 95°]"}, "lowest_mixture_of_other_formulas": [{"formula": "ZrIn", "space_group": "P4/mmm", "share_of_atoms": 0.444, "formation_energy_eV_per_atom": -0.434, "structure_is_from": "the Materials Project"}, {"formula": "Sc3ZrN4", "space_group": "Cmmm", "share_of_atoms": 0.444, "formation_energy_eV_per_atom": -2.163, "structure_is_from": "Alexandria"}, {"formula": "Zr2InN", "space_group": "P6_3/mmc", "share_of_atoms": 0.111, "formation_energy_eV_per_atom": -1.223, "structure_is_from": "the Materials Project"}], "energy_above_that_mixture_meV_per_atom": 8}, "notes_on_the_results": {"notes": ["Through its 3 N, Sc shares edges with 1 Sc and 2 Zr, and corners with 1 Sc (Sc–N–Sc 180°) and 8 Zr. Through its 3 N, each Zr shares edges with 1 Sc and 2 Zr, and corners with 4 Sc and 5 Zr (Zr–N–Zr 94 to 180°). That count leaves out In.", "The formation energy is relative to hcp Sc (ferromagnetic in r²SCAN, unlike the real metal; the moments lower that metal by about 40 meV per Sc atom), ω-Zr (lower in r²SCAN than its usual form), tetragonal In and N₂ molecules.", "No lower state came from starting with parallel spins."]}, "run_times": {"relaxation_and_ground_state": ["The learned potential PET-MAD, first guess at the structure, which DFT may not use (24 atoms): 10 s on 4 vCPUs (AMD EPYC).", "r²SCAN single point (24 atoms, 24 k-points, spin-polarised): 38 s on 4 vCPUs (AMD EPYC).", "r²SCAN single point, 4 runs (24 atoms): from 5 s (72 k-points, light settings) to 22 s (225 k-points) on 16 vCPUs (AMD EPYC), summing to 56 s.", "r²SCAN relaxation (24 atoms, 96 k-points, 5 steps): 23 s on 16 vCPUs (AMD EPYC).", "r²SCAN single point with band energies (24 atoms, 120 k-points, bands at 164 k-points): 54 s on 16 vCPUs (AMD EPYC).", "Together these used 39 vCPU-minutes."]}}